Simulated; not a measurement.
{"formula": "CsNp2Cl6", "space_group": "C2/m", "property": "relaxed structure and formation energy", "method": {"name": "r²SCAN+rVV10", "program": "dft", "known_error": "On compounds of Pa to Cm in our tests, with or without rVV10, it missed over 50 measured formation enthalpies by 0.07 to 0.08 eV per atom and 147 volumes by 2.2% on average."}, "notes": ["A learned potential took the relaxation's first steps, and DFT finished it. No distortion of lower symmetry was looked for, except any that an order of spins or orbitals brings, so the crystal may be unstable against one.", "The values with spin–orbit coupling rest on a further run, with no atom moved and the spins started along c. All the others leave it out. With Pa to Cm we haven't tested the coupling's effect on the formation energy against measurement, and it can differ much between functionals and between programs.", "The hull is built from a list of measured and predicted phases of these elements, in the same method. Most of those were relaxed by a learned potential and then loosely by DFT, which in a few left the potential's cell as it was.", "In our tests the cohesive energies of Th to Cm missed by up to 1 eV per atom.", "A label such as Cl1 counts that element's sites, in the structure's order.", "The formation energy is relative to bcc Cs, α-Np and Cl₂ molecules.", "Our list of phases has no other structure of this formula, so none was compared.", "A partly filled 5f shell has several states in r²SCAN, and a calculation can end in one that is up to 0.1 eV per atom above the lowest, with another gap and another ranking of the magnetic orders. An order of the 5f electrons can distort a crystal far more here than it really does: in our tests it strained a cubic one by 3.5%.", "The moments on neptunium are the spins alone, without the orbital moment, which opposes the spin and is usually as large or larger. The real moments on neptunium, and their order, may be quite different, or they may vanish.", "Neptunium has no stable isotope, so this crystal is radioactive.", "r²SCAN+rVV10 can choose the wrong magnetic order, or give one to a crystal that really has none."], "caution": "Some of these results are doubtful; see the notes after them.", "values": {"formation_energy_eV_per_atom": -2.28, "energy_above_hull_meV_per_atom": 135, "cohesive_energy_eV_per_atom": 4.33, "band_gap_eV": 0.45, "gap_is_direct": false, "least_direct_gap_eV": 0.5, "density_g_per_cm3": 4.04, "volume_Å3_per_atom": 37.47, "magnetic_order": "ferromagnetic", "kind_of_order_is_decided_in_this_method": false, "net_moment_μB_per_formula_unit": 9.0, "formation_energy_with_spin_orbit_eV_per_atom": -2.218, "band_gap_with_spin_orbit_eV": 0.48, "dimensions_of_bonding": 3, "is_polar": false, "nearest_neighbours_Å": {"Np–Cl": 2.76, "Cs–Cl": 3.41}, "neighbours": {"Cs": "6 Cl (2 at 3.41 and 4 at 3.44 Å) [CsCl₆ octahedron, angles 82 to 98°]", "Np": "6 Cl (2 at 2.76, 2 at 2.78 and 2 at 2.85 Å) [NpCl₆ octahedron, angles 80 to 101°]", "Cl1": "2 Np at 2.76 Å (84° apart) and 1 Cs at 3.41 Å", "Cl2": "2 Np at 2.78 and 2.85 Å (100° apart) and 1 Cs at 3.44 Å"}, "shortest_distances_of_other_pairs_Å": {"Np–Np": 3.71}, "lowest_mixture_of_other_formulas": [{"formula": "NpCl3", "space_group": "P6_3/m", "share_of_atoms": 0.518, "formation_energy_eV_per_atom": -2.533, "structure_is_from": "the Materials Project"}, {"formula": "Cs2NpCl5", "space_group": "Pnma", "share_of_atoms": 0.444, "formation_energy_eV_per_atom": -2.477, "structure_is_by_analogy": true}, {"formula": "Np", "share_of_atoms": 0.037}], "energy_above_that_mixture_meV_per_atom": 135}, "structure": {"cell": {"a": 7.418, "b": 11.839, "c": 7.685, "beta": 91.91}, "sites": [["Cs", "2a", 0, 0, 0], ["Np", "4h", 0, 0.3432, 0.5], ["Cl", "4i", 0.3398, 0, 0.7122], ["Cl", "8j", 0.1929, 0.1902, 0.2894]], "relaxed_in": "r²SCAN+rVV10", "before_relaxation": {"source": "a guess, made by putting other elements into a known structure and scaling its cell", "space_group": "P-31m", "cell": {"a": 7.52, "c": 7.821}, "sites": [["Cs", "1a", 0, 0, 0], ["Np", "2d", "1/3", "2/3", 0.5], ["Cl", "6k", 0.3795, 0, 0.2917]]}}, "notes_on_the_results": {"notes": ["The crystal's relaxation began in space group P-31m with 9 atoms in the primitive cell, and didn't keep that symmetry.", "Through its 6 Cl, Np shares edges with 3 Np. That count leaves out Cs.", "The magnetic order is undecided, since the lowest states are too close to rank with confidence.", "The starting structure's symmetry leaves electrons in a partly filled degenerate level, so strains that split it were tried too, and led to this state.", "Spin–orbit coupling, which the search of orders leaves out, splits an f shell's levels by itself, so the real crystal may gain nothing by distorting.", "The band gap is indirect, from the zone-boundary point k = (0, 0, 0.5) to the zone-boundary point k = (0.5, 0.5, 0). Both edges of the gap belong to the majority spin. The least direct gap within one spin lies at a point near k = (0.2, 0, −0.35). r²SCAN puts the filled 5f levels of neptunium too high and the empty ones too low, so the real gap may be much wider than r²SCAN's, as it was by 1.5 to 2 eV in our tests of three dioxides. Here k is in the reciprocal axes of the conventional cell.", "Spin–orbit coupling changes the gap by at most a third, and on average narrows the direct gaps by under a third of the least one, so the bands are taken not to be inverted by it.", "A run with spin–orbit coupling can settle in several states, so it was started both afresh and from the saved density of a run without the coupling. The start from the density gives the values with the coupling, since it ended 110 meV per Np atom below the fresh start, which had a gap of 0.86 eV. These starts can't rule out a still lower state. Each run that read the density was on the DFT code, and its time includes a repeat of the run that saved it."]}, "run_times": {"relaxation_and_ground_state": ["The learned potential PET-OMat, first guess at the structure, which DFT may not use (9 atoms): 12 s on 4 vCPUs (AMD EPYC).", "r²SCAN+rVV10 single point, 4 runs (9 atoms, spin-polarised): from 46 s to 2.4 min (both of those: 96 k-points, light settings) on 4 vCPUs (Intel Xeon), summing to 5.8 min.", "r²SCAN+rVV10 single point, 20 runs (spin-polarised): from 16 s (9 atoms, 80 k-points, light settings) to 7.1 min (18 atoms, 144 k-points) on 16 vCPUs, summing to 20 min.", "r²SCAN+rVV10 relaxation, 7 runs (spin-polarised): from 65 s (9 atoms, 150 k-points, 2 steps) to 15 min (9 atoms, 256 k-points, 14 steps) on 16 vCPUs (Intel Xeon), summing to 44 min.", "r²SCAN+rVV10 relaxation, 2 runs (18 atoms, spin-polarised, 2 steps): 7.3 min (147 k-points) and 10 min (72 k-points) on 32 vCPUs (Intel Xeon).", "r²SCAN+rVV10 relaxation, unconverged (18 atoms, 75 k-points, spin-polarised, 30 steps): 29 min on 16 vCPUs (Intel Xeon).", "r²SCAN+rVV10 relaxation, unconverged (18 atoms, 75 k-points, spin-polarised, 30 steps): 39 min on 32 vCPUs (Intel Xeon).", "r²SCAN+rVV10 single point with band energies, 4 runs (9 atoms, spin-polarised): from 38 s (45 k-points, bands at 14 k-points) to 3.6 min (256 k-points, bands at 135 k-points) on 16 vCPUs (Intel Xeon), summing to 7.5 min.", "r²SCAN+rVV10+SOC single point with band energies, 2 runs (9 atoms, 45 k-points): 3.4 min (bands at 14 k-points) and 12 min (with a search for the band edges over many further k-points) on 16 vCPUs (Intel Xeon).", "r²SCAN+rVV10+SOC single point with band energies, 2 runs (9 atoms, 45 k-points): 9.1 min (bands at 14 k-points) and 24 min (with a search for the band edges over many further k-points) on 4 vCPUs (Intel Xeon).", "Together these used 64 vCPU-hours."]}}